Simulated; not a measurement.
{"formula": "Cs3K2AgCl6", "space_group": "C2/m", "property": "spin–orbit splittings at the band edges", "method": {"name": "r²SCAN with spin–orbit coupling", "program": "dft", "known_error": "In our tests on 11 semiconductors with no atom heavier than tellurium, r²SCAN's split-off energies were typically 5% under the measured ones (in Carrier and Wei, arXiv:cond-mat/0403409), while its gaps are usually too narrow, and its spin splittings have had only one test against measurement (Sakano et al., arXiv:1205.3005)."}, "notes": ["The bands, and so the gap, were made self-consistent with spin–orbit coupling, with no atom moved.", "The crystal has an inversion, which with time reversal keeps every level twofold, so no band's spins are split.", "The remaining notes are on the crystal's structure and ground state.", "r²SCAN+rVV10 puts Cu's and Ag's filled d levels too high, so such a compound's gap is typically 1 to 2 eV too narrow, and can close."], "caution": "The crystal's structure or ground state is in some doubt; see the notes after the results.", "values": {"r²SCAN_gap_without_the_coupling_eV": 3.81, "r²SCAN_gap_with_the_coupling_eV": 3.77, "valence_top_at": "Γ", "conduction_bottom_at": "Γ", "valence_spin_splitting_meV": 0, "valence_spin_splitting_coefficient_α_eV_Å": 0, "conduction_spin_splitting_meV": 0, "conduction_spin_splitting_coefficient_α_eV_Å": 0}, "structure": {"cell": {"a": 7.8, "b": 13.383, "c": 8.009, "beta": 108.98}, "sites": [["Cs", "2a", 0, 0, 0], ["Cs", "4g", 0, 0.3264, 0], ["K", "4h", 0, 0.1646, 0.5], ["Ag", "2d", 0, 0.5, 0.5], ["Cl", "4i", 0.2575, 0, 0.7176], ["Cl", "8j", 0.2783, 0.1546, 0.2961]], "relaxed_in": "r²SCAN+rVV10", "starting_structure": "a calculated one from the Alexandria database"}, "ground_state": {"method": "r²SCAN+rVV10", "program": "dft", "energy_above_hull_meV_per_atom": 67, "magnetic_order": "none"}, "notes_on_the_results": {"notes": ["Without the coupling, neither edge is a threefold level that lies clear of the other bands, so no split-off energy is given.", "The remaining notes are on the crystal's structure and ground state.", "The crystal's relaxation moved far from the starting structure."]}, "run_times": {"this_property": ["r²SCAN single point, 2 runs (12 atoms): 13 s (3×3×3 k-mesh) and 23 s (96 k-points) on 4 vCPUs (Intel Xeon).", "r²SCAN single point with band energies (12 atoms, 3×3×3 k-mesh, bands at 80 k-points): 13 s on 16 vCPUs (Intel Xeon).", "r²SCAN single point with band energies (12 atoms, 3×3×3 k-mesh, bands at 5 k-points): 11 s on 4 vCPUs (Intel Xeon).", "r²SCAN+SOC single point with band energies (12 atoms, 3×3×3 k-mesh, with a search for the band edges over many further k-points): 14 s on 16 vCPUs (Intel Xeon).", "Together these used 10 vCPU-minutes."]}}